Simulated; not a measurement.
{"formula": "YCuF6", "space_group": "R-3", "property": "lattice thermal conductivity", "of": {"temperature_K": 600}, "method": {"name": "the phonons' Boltzmann equation with three-phonon, four-phonon and isotope scattering but none by spins, and wave-like tunnelling between branches, on forces from r²SCAN", "program": "The DFT code, phono3py 4.13 and FourPhonon 1.3, with our own scripts for the force constants", "known_error": "In our tests near 300 K, some in PBEsol, crystals that were too anharmonic for this method or had imaginary modes came out at 0.3 to 4 times the measured value."}, "notes": ["The crystal is taken as perfectly ordered, and any mixing of its elements on one kind of site, as in a solid solution, would usually lower the conductivity, and greatly if their masses differ widely.", "Wavevectors q are in the reciprocal axes of the conventional cell.", "The remaining notes are on the crystal's structure and ground state.", "r²SCAN can choose the wrong magnetic order, or give one to a crystal that really has none."], "caution": "Some of these results are doubtful; see the notes after them.", "structure": {"cell": {"a": 5.182, "c": 14.184}, "sites": [["Y", "3a", 0, 0, 0], ["Cu", "3b", 0, 0, 0.5], ["F", "18f", 0.0155, 0.3022, 0.5775]], "relaxed_in": "r²SCAN", "starting_structure": "a calculated one from the Alexandria database"}, "values": {"conductivity_W_per_m_K": null}, "ground_state": {"method": "r²SCAN", "program": "dft", "energy_above_hull_meV_per_atom": 58, "magnetic_order": "antiferromagnetic"}, "notes_on_the_results": {"notes": ["The conductivity isn't settled, since at 600 K the calculated widths of its phonons are on average 9.0% of their frequencies, and we trust this perturbation theory only up to 8%. The fitted force constants give no imaginary phonon.", "The solution itself came to 1.43 W/(m K), as a mean over directions. That and the figures below may be far off, and count as no values. In our tests, crystals that were too anharmonic mostly came out at 0.4 to 0.9 times their measured conductivities, but CuI at 4 times. The force constants were fitted to the forces in 84 randomly displaced supercells, with Born charges found by perturbation theory with PBEsol+U, on the crystal as relaxed in that, with a U of 7 eV on Cu.", "By direction, the solution came to 1.27 W/(m K) in the plane of a and b, and 1.75 along c.", "The forces are those of the antiferromagnetic state that was calculated, at 0 K. Its spins then have less symmetry than the crystal, so the fit averages the force constants over their domains, and misses the harmonic forces by 0.2%. Heat that the spins carry is left out, and so is their scattering of phonons. That scattering would lower the lattice's part, above all where the spins are disordered. In our test at 300 K, MnF₂, MnO and MnTe, and NiO and Fe₂O₃ with a U, came out at 0.7 to 1.4 times their measured conductivities, but Cr₂O₃ at 3.4 times.", "The heat capacity is 2.88 MJ/(m³ K). In displacements as large as classical thermal motion's, the cubic forces are 28% of the harmonic ones. The strongest bonds set that figure, which says little of a loosely held atom. Over all the modes, most of which carry little heat, the phonons' widths are on average 9.0% of their frequencies. Four-phonon collisions make 32% of the scattering of those that carry the heat.", "Half of the heat is carried by phonons below 44 cm⁻¹, and nine tenths below 253, in a spectrum that reaches 601 and whose widest gap runs from 364 to 446. Half is carried by free paths of over 6.0 nm, in modes that hold 0.77% of the heat capacity. Half is carried by phonons that are faster than 2.6 km/s, and half by those that live longer than 2.0 ps. These medians follow whichever modes still carry the heat, so more scattering can raise them.", "By frequency, in steps of 50 cm⁻¹ from zero, the shares of the heat are 58, 20, 5, 4, 3, 3 and 3%, with 4% above 350. By branch, counted from the lowest at each wavevector, the first 6 carry 30, 31, 18, 1, 1 and 2%, and the other 18 together 17%.", "These are the 8 modes with the largest shares of the heat on this mesh of 1,089 wavevectors, each with its number of equivalent wavevectors, its frequency, speed and lifetime, and their joint share: branch 3 at q = (1/11, 0, 0), ×6, 27 cm⁻¹, 4.6 km/s, 9.0 ps, 6.9%; branch 2 at q = (0, 1/11, 1/3), ×6, 25 cm⁻¹, 3.6 km/s, 14 ps, 6.6%; branch 1 at q = (1/11, 0, 0), ×6, 14 cm⁻¹, 3.2 km/s, 13 ps, 4.9%; branch 2 at q = (1/11, 0, 0), ×6, 20 cm⁻¹, 4.1 km/s, 5.4 ps, 3.2%; branch 3 at q = (1/11, 0, 1/3), ×6, 44 cm⁻¹, 4.3 km/s, 2.7 ps, 1.8%; branch 3 at q = (0, 0, 1/3), ×2, 34 cm⁻¹, 4.2 km/s, 6.5 ps, 1.8%; branch 1 at q = (1/11, 1/11, 0), ×6, 21 cm⁻¹, 2.4 km/s, 9.3 ps, 1.5%; branch 1 at q = (0, 1/11, 1/3), ×6, 18 cm⁻¹, 2.3 km/s, 7.7 ps, 1.5%. The modes nearest Γ also stand for the longer waves that the mesh misses, so their shares, and those of the lowest frequencies, depend on the mesh. The four-phonon rates are sampled at random, so the lifetime and share of a mode that is scattered mostly that way can be far off.", "It would be 39% higher without four-phonon scattering, the same with one isotope of each element, and the same by relaxation times, which treat every collision as resisting the flow. Tunnelling between modes gives 34% of it, or 0.48 W/(m K), which is left out of the shares of the heat above. Our own correction for the longest sound waves, which phono3py's mesh samples poorly, gives 9% of the conductivity. In grains of 100 nm, whose walls scatter every phonon, it is 1.31 W/(m K), or 92% as much. That includes 0.48 W/(m K) of tunnelling, which was calculated again with the walls' scattering added to the modes' widths. Of the heat in those grains, tunnelling aside, half is carried below 48 cm⁻¹ and nine tenths below 273, and the lowest three branches carry 75%. With tunnelling, the conductivity within such a grain is 1.18 W/(m K) along a, 1.18 along b and 1.57 along c. Tunnelling isn't calculated again for the mean values without four-phonon scattering and with one isotope of each element, but is held at 0.48 W/(m K).", "By the fitted force constants, the lowest optical mode at Γ is 124 cm⁻¹, with 100% of its kinetic energy on F; and the lowest mode of the waves that double the cell, at q = (0, 1/2, 1), is 46 cm⁻¹, moving the atoms mostly perpendicular to c, with 38% of its kinetic energy on F, 35% on Y and 26% on Cu. A mode can be low because its atoms are heavy, so these shares needn't show which atom is held most loosely.", "At 600 K its phonons are strongly damped. Heat then also shifts their frequencies, which is left out, and can change the value by a third or more.", "A separate calculation of its harmonic spectrum, by frozen waves, found no imaginary mode at its own wavevectors.", "The remaining notes are on the crystal's structure and ground state.", "Without a U, the gap in r²SCAN of a compound with moments on an open d shell can be several times too narrow."]}, "run_times": {"this_property": ["Drawing of randomly displaced supercells: 2 s on 4 vCPUs (AMD EPYC).", "r²SCAN single point, 88 runs (spin-polarised): from 9 s (48 atoms, 6 k-points) to 43 s (80 atoms, 6 k-points) on 16 vCPUs (AMD EPYC), summing to 28 min.", "PBEsol+U single point (16 atoms, 48 k-points, spin-polarised): 19 s on 4 vCPUs (AMD EPYC).", "PBEsol+U single point (16 atoms, 168 k-points, spin-polarised): 15 s on 16 vCPUs (AMD EPYC).", "PBEsol+U relaxation (16 atoms, 48 k-points, spin-polarised, 6 steps): 13 s on 16 vCPUs (AMD EPYC).", "PBEsol+U single point with band energies, 2 runs (16 atoms, 168 k-points, spin-polarised): 26 s (bands at 132 k-points) and 26 s (bands at 68 k-points) on 16 vCPUs (AMD EPYC).", "PBEsol+U DFPT permittivity and Born charges with their ground state (16 atoms, 75 k-points, further k-points of its own for the field's response, spin-polarised): 77 s on 16 vCPUs (AMD EPYC).", "phono3py and FourPhonon, phonon Boltzmann transport with three-phonon scattering and randomly sampled four-phonon processes, after a fit of force constants to given forces (8 atoms, 1,089 three-phonon q-points): 4.3 min on 16 vCPUs (AMD EPYC).", "Together these used 9.3 vCPU-hours."]}}